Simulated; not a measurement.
{"formula": "BaAg2O2", "space_group": "I4_1/amd", "property": "point defect", "of": {"defect": "interstitial O"}, "method": {"name": "HSE06 supercell at one k-point, with the atoms held where r²SCAN left them after a search in PBEsol, and corrected for its size", "program": "VASP 6.6.1, with our DFT code for the band gap and the permittivities, and pydefect 0.10.1 for the correction"}, "notes": ["Charges from 0 to −2 were calculated, in a supercell of 50 atoms whose images lie 10.7 Å apart. There, at one mean-value k-point, away from Γ, VASP relaxed nine defect structures with PBEsol, and then, with r²SCAN, the best at each charge that the defect held. A relaxation stops, often at its first step in the second functional, once it is predicted to gain under 4 meV more in the first or 8 meV in the second, and that gain is counted. One that runs out of steps may have up to 50 meV left. The size correction (after Kumagai and Oba) uses a static permittivity of 10.4 to 19.9 by axis.", "Only its likeliest places were calculated, so a lower one may have been missed. Only the nearest neighbours are listed, so longer bonds may be left out.", "The remaining notes are on the crystal's structure and ground state.", "r²SCAN puts Cu's and Ag's filled d levels too high, so such a compound's gap is typically 0.8 to 1.5 eV too narrow, and can close."], "caution": "Some of these results are doubtful; see the notes after them.", "structure": {"origin_choice": 2, "cell": {"a": 5.856, "c": 10.813}, "sites": [["Ag", "8c", 0, 0, 0], ["Ba", "4b", 0, 0.25, 0.375], ["O", "8e", 0, 0.25, 0.1363]], "relaxed_in": "r²SCAN", "starting_structure": "a calculated one from the Materials Project"}, "values": {"host_band_gap_eV": 3.06, "stable_charges": [0, -2], "further_charges_may_be_stable": true, "transition_levels": [{"charges": "0/-2", "above_valence_band_eV": 1.81, "below_conduction_band_eV": 1.25}]}, "ground_state": {"method": "r²SCAN", "program": "our DFT code", "energy_above_hull_meV_per_atom": 17, "magnetic_order": "none"}, "notes_on_the_results": {"notes": ["VASP then ran HSE06 on four of the defect's structures and on the perfect cell, with the atoms held. Those are the states that were stable in r²SCAN or might become so, and the hybrid hasn't tested any other charge. The valence-band top is the perfect cell's highest level, moved by r²SCAN's step from its k-point to the true top, and the gap of 3.1 eV is HSE06's by our DFT code.", "As the Fermi level rises through the gap, the defect's charge goes from 0 to −2. (0/−2) lies 1.81 eV above the valence-band top and 1.25 eV below the conduction-band bottom. It takes more than one electron at once (negative U), and there the charge −1 lies 0.12 eV higher. No positive state was found to be stable in the gap.", "Counting from the valence-band top, the study from r²SCAN's energies, in the same gap, has (0/−1) at 1.67 eV; (−1/−2) at 1.85 eV.", "At a charge of −2, it has 2 Ag at 2.02 to 2.32 Å and 2 Ba at 2.41 to 2.46 Å, and one O atom has moved 1.4 Å away from it. At a charge of 0, it has 1 O at 1.55 Å, and one O atom has moved 0.8 Å away from it.", "At a charge of 0, HSE06 leaves a force of 1.5 eV/Å, net of any in the perfect cell, on an atom, so that state might gain up to some tenths of an eV by relaxing.", "No run was made at a positive charge, since the search stops where PBEsol shows no level of the defect's own for more holes, so such a state isn't ruled out.", "HSE06 often makes so wide a gap too narrow, by a few tenths of an eV or, in the widest, by over 2 eV, so levels may lie further from one edge or both than is given, and one just inside the true gap may be missed."], "on_the_method": {"known_error": "This sort of defect wasn't checked systematically, but donors' levels deeper than 0.1 eV were 0.3 eV from measured ones on average, and anion vacancies' 0.5 eV."}}, "run_times": {"this_property": ["Our DFT code, r²SCAN single point (10 atoms, 75 k-points): 5 s on 4 vCPUs (Intel Xeon Platinum 8488C).", "Our DFT code, HSE06 single point (10 atoms, 75 k-points): 20 s on 16 vCPUs (AMD EPYC).", "Our DFT code, r²SCAN single point with band energies (10 atoms, 5×5×5 k-mesh, bands at 4 k-points): 8 s on 4 vCPUs (AMD EPYC).", "Our DFT code, r²SCAN DFPT Γ-point phonons, permittivity and Born charges with their ground state (10 atoms, 75 k-points, further k-points of its own for the field's response): 18 s on 16 vCPUs (AMD EPYC).", "pydefect, finite-size charge corrections, 15 runs: 2 to 5 s each on 4 vCPUs, summing to 47 s.", "Its runs, timed or not, include those on the perfect crystal, and the semilocal search for the defect's structures."]}}